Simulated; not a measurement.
{"formula": "RbTl2In3F12", "space_group": "R-3m", "property": "band gap", "method": {"name": "HSE06, without phonons or spin–orbit coupling, but for the values that name the coupling", "program": "dft"}, "notes": ["HSE06's band edges were sought on its k-mesh, at points where the ground state's bands lie at or near their edges, and where its own levels pointed to a narrower gap. So a place that symmetry doesn't fix is usually taken from those bands, and is only rough.", "The change that spin–orbit coupling makes to the gap is from HSE06 made self-consistent with it.", "In our tests on five halides of Tl or Pb, HSE06's gap with the coupling was 0.4 to 1.0 eV narrower than the measured one.", "Coordinates of k are in the reciprocal axes of the conventional cell."], "structure": {"cell": {"a": 7.96, "c": 18.278}, "sites": [["Rb", "3a", 0, 0, 0], ["Tl", "6c", 0, 0, 0.3681], ["In", "9d", 0.5, 0, 0.5], ["F", "18h", 0.1235, 0.8765, 0.1438], ["F", "18h", 0.1356, 0.8644, 0.725]], "relaxed_in": "r²SCAN", "starting_structure": "a calculated one from the Alexandria database"}, "values": {"band_gap_eV": 5.19, "gap_type": "indirect", "valence_top_at": "near k = (0.25, 0.25, 0)", "conduction_bottom_at": "zone-boundary point k = (0, 0, 1.5)", "least_direct_gap_eV": 5.28, "least_direct_gap_at": "zone-boundary point k = (0, 0, 1.5)", "band_gap_with_spin_orbit_eV": 5.15, "least_direct_gap_with_spin_orbit_eV": 5.24}, "ground_state": {"method": "r²SCAN", "program": "dft", "energy_above_hull_meV_per_atom": 16, "band_gap_eV": 4.51, "band_gap_with_spin_orbit_eV": 4.47, "magnetic_order": "none"}, "notes_on_the_results": {"on_the_method": {"known_error": "In our tests on ten ionic halides to which it gave 4 to 6 eV, HSE06 was 1.1 to 2.6 eV narrower than the measured band gap."}}, "run_times": {"this_property": ["HSE06 single point with band energies, 2 runs (18 atoms, 16 k-points): 15 s (bands at 3 k-points) and 25 s (bands at 2 k-points) on 16 vCPUs.", "HSE06+SOC single point with band energies (18 atoms, 16 k-points, bands at 2 k-points): 97 s on 32 vCPUs (Intel Xeon).", "Together these used 62 vCPU-minutes."]}}